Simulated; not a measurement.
{"formula": "Sc4TiRu5", "space_group": "P4/mmm", "property": "Mössbauer parameters", "of": {"nucleus": "99Ru"}, "method": {"name": "r²SCAN", "program": "dft", "known_error": "In our tests its isomer shifts missed 11 measured ones by 0.06 mm/s on average, of a range of 1.9."}, "notes": ["The parameters are for atoms at rest. Velocities are for the γ ray of 89.4 keV. The coupling is eQVzz, for the excited level's tabulated quadrupole moment Q of +231 mb (Stone, IAEA, INDC(NDS)-0833, 2021). A site's number counts its element's sites in the structure's order.", "The isomer shift is against Ru metal, from the density at the nucleus by a straight line that is fitted to the measured shifts of 11 sites. Four of those are complex ions, which we calculated in salts of our own choice. We haven't compared this nucleus's calculated couplings with measured ones."], "caution": "Some of these results are doubtful; see the notes after them.", "structure": {"cell": {"a": 3.159, "c": 15.903}, "sites": [["Sc", "2g", 0, 0, 0.1976], ["Sc", "2g", 0, 0, 0.3991], ["Ti", "1a", 0, 0, 0], ["Ru", "1d", 0.5, 0.5, 0.5], ["Ru", "2h", 0.5, 0.5, 0.0921], ["Ru", "2h", 0.5, 0.5, 0.2971]], "relaxed_in": "r²SCAN", "starting_structure": "a calculated one from the Alexandria database"}, "values": {"sites": {"Ru1": {"isomer_shift_mm_per_s": -0.1, "quadrupole_coupling_mm_per_s": 0.02}, "Ru2": {"isomer_shift_mm_per_s": -0.06, "quadrupole_coupling_mm_per_s": -0.01, "Vzz_1e21_V_per_m2": -0.169, "asymmetry": 0, "Vzz_axis": "along c (towards a neighbouring Ru)"}, "Ru3": {"isomer_shift_mm_per_s": -0.1, "quadrupole_coupling_mm_per_s": 0.04, "Vzz_1e21_V_per_m2": 0.46, "asymmetry": 0, "Vzz_axis": "along c"}}, "mean_isomer_shift_mm_per_s": -0.08}, "ground_state": {"method": "r²SCAN", "program": "dft", "energy_above_hull_meV_per_atom": 5, "magnetic_order": "none"}, "notes_on_the_results": {"notes": ["At Ru1, a coarser mesh of k-points changes the quadrupole coupling by 0.01 mm/s.", "So its gradient, in 10²¹ V/m², isn't given as a value: Vzz = +0.30 along c and η = 0.", "At Ru3, a coarser mesh of k-points changes the quadrupole coupling by 0.01 mm/s.", "By Löwdin's projections, Ru1's d orbitals hold 7.63 electrons, and dxy + dx²−y² − (dxz + dyz)/2 − dz² is −0.01, with z along the axis of Vzz; Ru2's d orbitals hold 7.52 electrons, and dxy + dx²−y² − (dxz + dyz)/2 − dz² is −0.02, with z along the axis of Vzz; Ru3's d orbitals hold 7.63 electrons, and dxy + dx²−y² − (dxz + dyz)/2 − dz² is 0.00, with z along the axis of Vzz. These counts move charge from anions to cations, so they compare only between sites with like neighbours, and to about 0.03 electron. A positive imbalance makes Vzz more positive, but uneven p orbitals, which aren't counted, often outweigh it."]}, "run_times": {"this_property": ["r²SCAN single point with electric field gradients (10 atoms, 2,592 k-points): 17 s on 16 vCPUs (AMD EPYC).", "r²SCAN single point with electric field gradients (10 atoms, 1,176 k-points): 27 s on 4 vCPUs (AMD EPYC).", "r²SCAN single point (10 atoms, 576 k-points): 24 s on 4 vCPUs (AMD EPYC).", "Together these used 7.9 vCPU-minutes."]}}